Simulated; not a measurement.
{"material": "amorphous Hf₆₄Sc₂₈Al₈ oxynitride with 22% N", "nominal_atomic_percent": {"Al": 3.03, "Hf": 24.25, "N": 13.67, "O": 48.45, "Sc": 10.61}, "how_its_cells_were_made": "The learned potential PET-MAD-S 1.6 cooled 6 melts of about 101 atoms (starting temperature 4300 to 4500 K) at 95 to 290 K/ps, with its pressure corrected to DFT's, to 45% of their starting temperature, and then to 300 K in a few ps. VASP, in r²SCAN+rVV10 without spin, then relaxed each glass's atoms and volume at 0 K. Springs kept the hot anions from pairing. So fast a quench leaves more disorder than a real glass has, and the composition may really crystallise or unmix.", "cell": "Number 4 of 6. One cell's values scatter about the glass's.", "atoms_in_the_cell": {"Al": 3, "Hf": 24, "N": 14, "O": 48, "Sc": 11}, "structure": {"method": "A learned potential's quench, last relaxed in r²SCAN+rVV10 by our DFT code.", "cubic_cell_side_angstrom": 10.855, "positions_angstrom": {"Al": [[7.7, 1.51, 5.65], [1.14, 9.21, 5.15], [1.24, 2.63, 0.14]], "Hf": [[7.87, 4.28, 3.38], [1.36, 8.39, 10.27], [3.14, 0.33, 0.5], [8.3, 0.98, 2.84], [3.36, 8.45, 2.28], [8.34, 7.06, 0.78], [9.79, 8.9, 2.59], [1.48, 2.05, 5.89], [9.17, 3.7, 0.32], [4.82, 3.32, 5.56], [10.14, 10.77, 0.11], [9.57, 1.79, 8.62], [2.68, 6.3, 4.44], [0.63, 5.96, 1.39], [4.45, 5.9, 7.77], [5.28, 0.36, 3.98], [2.98, 3.39, 2.77], [9.35, 6.07, 8.92], [6.99, 3.81, 8.55], [5.02, 0.55, 7.12], [6.27, 9.87, 0.99], [9.41, 7.16, 5.45], [3.42, 4.18, 10.08], [1.19, 0.82, 3.01]], "N": [[2.19, 1.91, 1.5], [1.26, 2.62, 3.88], [10.2, 0.13, 2.45], [2.03, 7.4, 1.07], [10.3, 8.71, 0.61], [9.36, 10.72, 9.13], [5.32, 4.16, 7.35], [7.31, 5.76, 2.1], [3.3, 1.84, 6.78], [5.87, 1.59, 5.56], [10.41, 2.09, 10.68], [1.48, 10.51, 10.29], [7.58, 10.76, 4.47], [8.19, 2.48, 7.16]], "O": [[4.72, 5.92, 9.82], [5.32, 9.29, 2.87], [0.28, 3.67, 6.06], [4.09, 4.33, 1.26], [7.85, 5.36, 7.63], [3.3, 6.74, 6.31], [5.45, 3.42, 10.14], [7.88, 2.42, 9.89], [7.77, 2.93, 1.72], [1.55, 4.39, 0.19], [6.4, 9.44, 9.92], [1.33, 0.11, 4.97], [3.32, 4.38, 4.69], [1.52, 8.66, 6.76], [3.73, 10.39, 8.31], [6.2, 4.2, 4.36], [5.07, 0.66, 0.08], [9.73, 4.03, 8.89], [9.85, 5.72, 0.13], [10.04, 4.15, 2.2], [2.79, 10.44, 2.41], [0.47, 1.39, 7.56], [6.03, 7.47, 0.74], [6.85, 10.52, 7.36], [9.1, 5.15, 4.79], [2.66, 5.11, 8.4], [4.77, 9.93, 5.72], [7.85, 8.65, 2.05], [2.25, 8.37, 4.04], [7.58, 5.03, 10.3], [4.11, 2.0, 3.68], [2.92, 7.87, 8.93], [10.18, 6.15, 7.07], [7.53, 7.56, 4.62], [8.57, 8.4, 6.84], [10.06, 6.88, 2.59], [10.39, 8.74, 4.6], [8.28, 7.58, 9.69], [4.06, 9.25, 0.48], [6.24, 0.87, 2.31], [4.28, 6.85, 3.21], [5.31, 7.78, 7.78], [0.34, 7.09, 9.13], [8.01, 0.21, 0.81], [0.81, 6.27, 5.14], [8.56, 2.43, 4.29], [2.63, 2.25, 9.82], [1.72, 5.16, 2.9]], "Sc": [[7.03, 9.21, 5.78], [3.55, 8.73, 7.14], [0.16, 4.37, 4.1], [9.32, 4.18, 6.64], [6.29, 7.34, 3.04], [5.85, 5.29, 0.6], [2.14, 0.78, 8.49], [1.35, 6.61, 7.42], [6.47, 1.98, 0.38], [7.98, 9.36, 8.64], [4.91, 8.06, 9.85]]}}, "density": {"method": "The volume that VASP's r²SCAN+rVV10 gave after the learned potential's quench.", "known_error": "It was 4% from the measured density (root mean square) in 45 oxide glasses and dense films.", "g_per_cm3": 7.56}, "thermal_conductivity": {"method": "Calculated by the harmonic theory of Allen and Feldman, in r²SCAN+rVV10 without spin, by our plane-wave PAW DFT code. That relaxed the cell's atoms again at its volume, to 0.003 eV/Å, and found its force constants by perturbation theory, at 500 eV and Γ. They were interpolated to 4×4×4 wavevectors, with the long-ranged forces of the Born charges. A mode's diffusivity sums its couplings to the others by the heat flux, and we gave that sum's delta function a Gaussian's standard deviation of 1.2 meV, which is four spacings of the lower half of the modes. The modes have Bose–Einstein statistics, and the structure is frozen at every temperature. Anharmonicity, the long free paths of sound waves, any electrons' heat and a film's interfaces are left out.", "known_error": "It usually reads low, and it failed its check on films. For about 55 bulk oxide glasses at room temperature, it gave a median 0.8 of the measured value, and 0.65 to 1.1 for eight in ten. About a quarter of those were measured as diffusivities, which we multiplied by our own heat capacities. For 19 oxide and nitride films the median was 0.8 too, but that range was 0.5 to 1.6, and it predicted the changes between one laboratory's films no better than assuming none. In–Zn and In–Ga–Zn oxides read 0.45 to 0.75, and no oxide of Hf or Zr could be checked. Other temperatures are nearly unchecked, and the cold values can be much lower still, as Si₃N₄'s was at 100 K.", "at_300_k_w_per_m_k": 0.783, "along_x_y_and_z_at_300_k_w_per_m_k": [0.703, 0.82, 0.826], "by_temperature_w_per_m_k": {"100 K": 0.366, "150 K": 0.519, "200 K": 0.636, "250 K": 0.722, "300 K": 0.783, "400 K": 0.86, "500 K": 0.903, "600 K": 0.929}}, "dielectric_response": {"method": "Perturbation theory in r²SCAN+rVV10 by our DFT code, on a shifted 2×2×2 mesh, with the ions' part from the harmonic modes at Γ. One soft mode can dominate that part in a cell.", "known_error": "These weren't themselves checked against measurements. In 356 oxide cells both constants were a median 2% above those of a method in VASP, whose static constant erred by about 25% against measured oxides. That one was 1.6 to 1.8 times too high for five of nine films with much La or Zr, and only 0.4 to 0.6 of the four highest measured constants, those of Nb₂O₅, SrTa₂O₆, LaLuO₃ and a bismuth borate.", "electronic_dielectric_constant": 4.79, "static_dielectric_constant": 21.6, "mean_born_charges_e": {"Al": 2.81, "Hf": 4.77, "N": -3.11, "O": -2.53, "Sc": 3.82}}, "notes_on_the_results": {"remarks": ["1 of the 6 melts showed Bragg peaks at first, and ended amorphous only when cooled again, faster."]}, "run_times": ["r²SCAN+rVV10 relaxation, perturbation theory with a field and Allen–Feldman sums in our DFT code (100 atoms): 797 s on 16 vCPUs (AMD EPYC)."]}